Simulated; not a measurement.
{"formula": "Ca2Pt3Sn", "space_group": "R-3m", "property": "Mössbauer parameters", "of": {"nucleus": "119Sn"}, "method": {"name": "r²SCAN", "program": "dft", "known_error": "In our tests its isomer shifts missed 27 measured ones by 0.12 mm/s on average, and its splittings were typically a quarter off, and too large for tin(II)."}, "notes": ["The parameters are for atoms at rest. Velocities are for the γ ray of 23.87 keV. The splitting has the sign of eQVzz, for the excited level's tabulated quadrupole moment Q of −132 mb (Stone, IAEA, INDC(NDS)-0833, 2021).", "The isomer shift is against CaSnO₃ or SnO₂, from the density at the nucleus by a straight line that is fitted to the measured shifts of 27 sites. How well it ranks similar crystals hasn't been tested.", "Spin–orbit coupling is left out, which can move the gradients at and beside Pt and Sn. In our tests it moved some heavy elements' by next to nothing, and Bi's in Bi₂Se₃ by over half."], "values": {"sites": {"Sn": {"isomer_shift_mm_per_s": 1.46, "quadrupole_splitting_mm_per_s": 0.12, "Vzz_1e21_V_per_m2": -1.46, "asymmetry": 0, "Vzz_axis": "along c"}}}, "structure": {"cell": {"a": 5.66, "c": 12.925}, "sites": [["Ca", "6c", 0, 0, 0.3759], ["Pt", "9d", 0.5, 0, 0.5], ["Sn", "3a", 0, 0, 0]], "relaxed_in": "r²SCAN", "starting_structure": "a calculated one from the Alexandria database"}, "ground_state": {"method": "r²SCAN", "program": "dft", "energy_above_hull_meV_per_atom": 39, "magnetic_order": "none"}, "notes_on_the_results": {"notes": ["At Sn, a coarser mesh of k-points changes the quadrupole splitting by 0.01 mm/s.", "By Löwdin's projections, Sn's valence shell holds 1.35 s and 3.03 p electrons, of which the p orbital along the axis of Vzz holds 0.97 electrons, and the two across it 1.03 each on average. These counts move charge from anions to cations, so they compare only between sites with like neighbours, and to about 0.03 electron. In our tests an imbalance of under 0.2 electron followed the gradient poorly. In a few test crystals an s electron was worth about +3.6 mm/s of shift, and a p electron −0.4."]}, "run_times": {"this_property": ["r²SCAN single point with electric field gradients (6 atoms, 15×15×15 k-mesh): 13 s on 16 vCPUs (AMD EPYC).", "r²SCAN single point with electric field gradients (6 atoms, 12×12×12 k-mesh): 24 s on 4 vCPUs (AMD EPYC).", "r²SCAN single point (6 atoms, 9×9×9 k-mesh): 18 s on 4 vCPUs (AMD EPYC).", "Together these used 6.3 vCPU-minutes."]}}